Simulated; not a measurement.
{"formula": "Ag9GaSe6", "space_group": "P2_13", "property": "a calculation that gave no result", "of": {"calculation": "the study of a defect", "settings": {"put": "vacancy", "on": "Ga", "light": true}}, "method": {"name": "the study of a defect, for the crystal as relaxed in r²SCAN", "program": "VASP 6.6.1"}, "notes": ["The remaining notes are on the crystal's structure and ground state.", "r²SCAN puts Cu's and Ag's filled d levels too high, so such a compound's gap is typically 0.6 to 1.1 eV too narrow, and can close."], "structure": {"cell": {"a": 11.186}, "sites": [["Ag", "12b", 0.0175, 0.0224, 0.2187], ["Ag", "12b", 0.0742, 0.8833, 0.6793], ["Ag", "12b", 0.0816, 0.617, 0.7107], ["Ga", "4a", 0.7422, 0.7422, 0.7422], ["Se", "4a", 0.2243, 0.2243, 0.2243], ["Se", "4a", 0.6196, 0.6196, 0.6196], ["Se", "4a", 0.9861, 0.9861, 0.9861], ["Se", "12b", 0.115, 0.1236, 0.6501]], "relaxed_in": "r²SCAN", "starting_structure": "a measured one from the Crystallography Open Database"}, "ground_state": {"method": "r²SCAN", "program": "our DFT code", "energy_above_hull_meV_per_atom": 0, "magnetic_order": "none"}, "notes_on_the_results": {"notes": ["The permittivity, which a charged cell's correction needs, couldn't be calculated. A run of the perturbation theory didn't finish."]}, "run_times": {"this_calculation": ["Our DFT code, r²SCAN single point (64 atoms, 2×2×2 k-mesh): 88 s on 4 vCPUs (Intel Xeon Platinum 8488C).", "Our DFT code, HSE06 single point with band energies, 2 runs (64 atoms, 4 k-points): 16 min (bands at 3 k-points) and 18 min (bands at 2 k-points) on 32 vCPUs (Intel Xeon).", "Our DFT code, HSE06 single point (64 atoms, 4 k-points): 9.3 min on 32 vCPUs (Intel Xeon).", "Our DFT code, r²SCAN single point with band energies (64 atoms, 3×3×3 k-mesh, bands at 4 k-points): 87 s on 16 vCPUs (Intel Xeon).", "Our DFT code, r²SCAN DFPT permittivity and Born charges with their ground state (64 atoms, 2×2×2 k-mesh): 32 min on 32 vCPUs (Intel Xeon).", "Our DFT code, r²SCAN DFPT Γ-point phonons with their ground state, unfinished (64 atoms, 2×2×2 k-mesh): 15 h on 32 vCPUs (Intel Xeon)."]}}